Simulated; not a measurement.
{"material": "amorphous SiO₂/largely crystalline HfO₂ with an oxide layer of 75% In and 25% Mg", "family": "dipole layers between amorphous silica and largely crystalline hafnia", "design": {"dopant": "Mg", "codopant": "In", "share": 75}, "added_cations_1e14_per_cm2": {"In": 5.44, "Mg": 1.81}, "method": "Learned potentials made this structure. NEP89 quenched the two films, and PET-MAD relaxed them, and then, with every mass set to 25 u, melted the middle of the stack at 5000 K, held it at 3200 K for 4.5 ps, cooled it to 1400 K in 9 ps and then to 100 K, and relaxed it. r²SCAN at 500 eV (PAW, Γ point, dipole correction) then relaxed it for up to 12 steps, towards 0.12 eV/Å. Atoms tagged 0 stayed where the potentials put them, and those tagged 2 moved as one body. The undoped stacks' and crystalline oxides' values were calculated beforehand in the DFT code, with the same PAW files. A threshold shift is the vacuum step of a blank, which is the same stack with a layer of HfO₂, less this stack's.", "check_against_measurements": "This method missed its check: for six elements, differences between mean shifts were 0.32 V off, where 0.25 was allowed and predicting no change gives 0.44. That supports a large change's direction, and not its size. The other quantities are unchecked. No measured shift was compared for In.", "limits": "There is no silicon channel, gate metal or fixed charge, and the layer was put at the interface by hand. The potentials have no explicit long-range electrostatics. PET-MAD's energies favour large dipoles more than r²SCAN's do, so it probably exaggerates differences between layers. The slab's free faces can set its gap. The melt's height is fixed by an assumed volume for each oxide, which the added thickness mostly repeats.", "note": "This is one small glass. Its step scatters from glass to glass by 0.6 to 1.2 V, depending on the layer, so only the mean of many is a prediction. A state's shares are as the DFT code divides it among the atoms, and another division would give other shares.", "zero_of_the_shifts": "The blank only adds HfO₂ to HfO₂, which should shift nothing, yet its vacuum step lies 0.26 ± 0.05 V from that of the stack with no layer, for an unknown cause. So the zero of these shifts is unsure by about that much, and those from the blank were mostly more negative than the measured ones.", "threshold_shift_of_all_cells_V": {"mean": -0.276, "standard_error": 0.065, "cells": 128, "mean_from_the_stack_with_no_layer": -0.012}, "r2SCAN": {"vacuum_step_hafnia_less_silica_eV": -1.415, "slab_gap_eV": 2.653, "highest_filled_state_shares": {"Si": 0.0, "O": 0.95, "Hf": 0.03, "In": 0.02, "Mg": 0.0}, "lowest_empty_state_shares": {"Si": 0.02, "O": 0.53, "Hf": 0.04, "In": 0.39, "Mg": 0.02}, "threshold_shift_V": -0.667, "largest_force_left_eV_per_angstrom": 0.08, "dopants": {"In": {"effective_coordination_number": 4.44, "oxygen_bond_angstrom": 2.123, "share_of_its_oxygens_on_Si": 0.46, "share_of_its_oxygens_on_Hf": 0.65}, "Mg": {"effective_coordination_number": 4.3, "oxygen_bond_angstrom": 2.033, "share_of_its_oxygens_on_Si": 0.78, "share_of_its_oxygens_on_Hf": 0.33}}, "Si_O_Si_bridges": 40, "oxygens_on_one_Si": 16, "O_O_bonds": 0}, "structure_from_the_learned_potentials": {"cell_angstrom": [10.5, 10.5, 29.0], "elements": "Si Si Si O O Si O Si O O O O O Si O Si O Si O O O Si O O Si O O O O O Si Si Si O Si Si O Si O O O O Si O Si O O O O O Si Si O O O Si Si O O O Si O O Si O O O O O O O O Hf O O O Hf O O O O O O O O O O O Hf Hf O O O O Hf O Hf Hf Hf Hf Hf O O O O Hf O Hf O Hf Hf O O O O Hf O O Hf O Hf Hf Hf O O Hf Hf O Hf Hf O O O O Hf O O O O O O O O O In Mg O In Mg O O O O O O In O In In In O O O", "tags": "1000001001111010101000100000111111001100000110100011111111101111011010001222122122122221111112211121212112121222112111222112211122122121112212211111111111111111111", "positions_angstrom": [[4.531, 7.816, 11.513], [4.351, 6.326, 8.988], [2.448, 8.462, 8.139], [2.838, 4.144, 6.299], [7.627, 9.33, 5.441], [5.653, 1.527, 7.889], [5.087, 0.813, 9.219], [7.677, 0.293, 6.136], [6.146, 0.677, 6.569], [10.494, 4.069, 10.651], [7.656, 9.468, 11.16], [3.941, 6.679, 10.525], [6.052, 7.396, 12.04], [7.079, 5.138, 6.242], [3.033, 2.022, 15.477], [1.261, 4.443, 6.549], [5.202, 4.622, 11.579], [0.442, 7.311, 6.49], [4.886, 9.135, 10.646], [1.574, 8.473, 6.756], [0.241, 3.421, 5.748], [9.214, 2.897, 6.064], [0.171, 5.308, 13.053], [8.537, 1.519, 5.405], [8.112, 7.9, 6.072], [5.745, 7.101, 8.83], [7.882, 7.853, 7.692], [10.353, 6.924, 7.941], [2.533, 4.525, 10.63], [1.483, 1.786, 12.338], [0.04, 7.632, 9.465], [9.056, 10.166, 10.692], [7.568, 7.876, 11.544], [10.369, 6.597, 10.697], [7.291, 6.694, 8.682], [4.309, 4.074, 6.978], [9.062, 0.969, 16.15], [2.691, 5.553, 15.967], [3.362, 9.729, 8.487], [4.557, 2.524, 7.29], [8.149, 4.062, 5.68], [8.451, 0.153, 7.554], [8.473, 1.536, 8.422], [9.732, 9.014, 9.79], [4.084, 10.225, 9.815], [7.405, 5.312, 7.833], [1.536, 8.231, 9.45], [3.285, 7.091, 8.054], [7.002, 2.208, 8.492], [9.685, 7.836, 5.637], [0.218, 1.028, 13.07], [9.912, 5.284, 11.591], [7.862, 6.97, 10.178], [3.275, 3.982, 13.26], [1.642, 2.287, 9.707], [2.416, 1.664, 10.995], [5.214, 10.076, 15.888], [8.929, 1.065, 9.891], [5.991, 8.629, 15.665], [4.376, 4.826, 8.412], [3.736, 4.008, 11.693], [3.563, 8.106, 12.726], [5.894, 0.869, 15.252], [1.299, 3.894, 9.708], [0.984, 4.418, 8.169], [2.838, 0.145, 10.774], [10.062, 2.357, 13.756], [9.368, 2.627, 7.662], [2.309, 0.937, 19.188], [7.318, 6.586, 5.507], [1.026, 5.926, 5.911], [5.529, 4.662, 6.052], [1.373, 6.316, 19.396], [3.748, 6.309, 21.772], [6.235, 1.063, 23.532], [3.748, 9.809, 21.774], [6.308, 2.573, 19.398], [6.277, 6.31, 21.575], [1.03, 6.305, 21.596], [8.034, 3.065, 18.446], [6.234, 4.561, 23.529], [3.435, 1.055, 23.592], [9.747, 9.711, 17.998], [8.675, 8.057, 23.595], [0.989, 4.556, 23.552], [6.235, 8.066, 23.525], [9.004, 2.802, 21.78], [0.74, 8.024, 15.06], [5.864, 9.841, 19.36], [5.222, 6.701, 15.893], [7.222, 8.35, 18.8], [0.02, 2.765, 17.898], [8.058, 5.928, 18.704], [6.277, 9.816, 21.571], [2.286, 6.306, 23.175], [2.255, 8.016, 19.275], [9.417, 4.512, 18.012], [9.069, 7.769, 18.229], [10.122, 1.054, 22.075], [3.02, 1.01, 17.164], [7.528, 9.807, 23.16], [5.04, 8.065, 19.971], [1.031, 9.807, 21.594], [6.657, 3.36, 14.21], [2.56, 4.589, 19.778], [2.286, 2.805, 23.175], [10.423, 4.528, 19.848], [10.119, 4.554, 22.078], [10.193, 7.886, 19.91], [7.527, 6.307, 23.162], [2.286, 9.806, 23.176], [9.004, 9.805, 21.778], [10.478, 6.305, 17.765], [2.653, 2.939, 17.875], [6.279, 2.805, 21.572], [1.366, 2.778, 19.466], [6.607, 6.196, 14.66], [10.302, 1.128, 19.924], [7.527, 2.804, 23.161], [3.435, 8.056, 23.591], [4.866, 4.559, 22.056], [3.968, 4.405, 18.256], [6.302, 6.526, 19.485], [1.032, 2.801, 21.593], [3.75, 2.808, 21.776], [9.149, 1.233, 18.258], [10.349, 9.742, 15.919], [4.899, 10.291, 17.541], [4.865, 8.06, 22.054], [4.867, 1.059, 22.055], [1.432, 10.333, 16.925], [0.991, 8.058, 23.552], [8.673, 4.554, 23.593], [7.37, 0.712, 19.065], [10.12, 8.057, 22.077], [5.396, 4.561, 19.852], [5.024, 1.08, 19.987], [4.143, 4.722, 15.969], [0.991, 1.058, 23.552], [8.677, 1.053, 23.594], [3.668, 9.894, 15.444], [9.005, 6.306, 21.783], [3.434, 4.558, 23.59], [2.53, 5.798, 17.56], [8.451, 2.706, 15.039], [1.336, 3.717, 13.672], [5.317, 6.169, 17.783], [2.477, 8.735, 14.263], [7.592, 7.946, 14.601], [8.426, 7.663, 12.891], [1.417, 4.914, 15.292], [8.945, 8.025, 16.067], [8.379, 4.935, 11.856], [9.119, 4.558, 15.933], [0.746, 10.48, 14.192], [1.162, 9.728, 19.428], [3.808, 2.419, 11.283], [10.223, 6.179, 14.984], [4.753, 2.756, 14.79], [6.674, 5.05, 12.882], [3.312, 6.941, 15.308], [5.231, 2.863, 17.814], [9.864, 0.143, 12.029]]}, "structure_after_r2SCAN": {"cell_angstrom": [10.5, 10.5, 29.0], "elements": "Si Si Si O O Si O Si O O O O O Si O Si O Si O O O Si O O Si O O O O O Si Si Si O Si Si O Si O O O O Si O Si O O O O O Si Si O O O Si Si O O O Si O O Si O O O O O O O O Hf O O O Hf O O O O O O O O O O O Hf Hf O O O O Hf O Hf Hf Hf Hf Hf O O O O Hf O Hf O Hf Hf O O O O Hf O O Hf O Hf Hf Hf O O Hf Hf O Hf Hf O O O O Hf O O O O O O O O O In Mg O In Mg O O O O O O In O In In In O O O", "tags": "1000001001111010101000100000111111001100000110100011111111101111011010001222122122122221111112211121212112121222112111222112211122122121112212211111111111111111111", "positions_angstrom": [[4.569, 7.795, 11.479], [4.351, 6.326, 8.988], [2.448, 8.462, 8.139], [2.838, 4.144, 6.299], [7.627, 9.33, 5.441], [5.653, 1.527, 7.889], [5.103, 0.798, 9.214], [7.677, 0.293, 6.136], [6.146, 0.677, 6.569], [10.437, 3.938, 10.532], [7.663, 9.408, 11.139], [3.915, 6.675, 10.515], [6.08, 7.346, 11.988], [7.079, 5.138, 6.242], [2.814, 1.918, 15.158], [1.261, 4.443, 6.549], [5.164, 4.586, 11.374], [0.442, 7.311, 6.49], [4.934, 9.104, 10.605], [1.574, 8.473, 6.756], [0.241, 3.421, 5.748], [9.214, 2.897, 6.064], [0.165, 5.134, 12.903], [8.537, 1.519, 5.405], [8.112, 7.9, 6.072], [5.745, 7.101, 8.83], [7.882, 7.853, 7.692], [10.353, 6.924, 7.941], [2.487, 4.474, 10.554], [1.47, 1.737, 12.255], [0.057, 7.59, 9.45], [9.045, 10.103, 10.624], [7.595, 7.811, 11.503], [10.387, 6.506, 10.632], [7.291, 6.694, 8.682], [4.309, 4.074, 6.978], [8.889, 0.728, 15.852], [2.506, 5.437, 15.757], [3.362, 9.729, 8.487], [4.557, 2.524, 7.29], [8.149, 4.062, 5.68], [8.451, 0.153, 7.554], [8.473, 1.536, 8.422], [9.71, 8.954, 9.722], [4.114, 10.197, 9.804], [7.405, 5.312, 7.833], [1.54, 8.223, 9.455], [3.285, 7.091, 8.054], [7.002, 2.208, 8.492], [9.685, 7.836, 5.637], [0.219, 0.932, 12.959], [9.895, 5.164, 11.468], [7.896, 6.921, 10.152], [3.264, 3.949, 13.14], [1.656, 2.208, 9.626], [2.422, 1.605, 10.928], [5.069, 9.934, 15.644], [8.91, 1.034, 9.884], [5.805, 8.473, 15.416], [4.376, 4.826, 8.412], [3.71, 3.971, 11.573], [3.659, 8.091, 12.726], [5.756, 0.732, 15.027], [1.278, 3.809, 9.653], [0.984, 4.418, 8.169], [2.871, 0.088, 10.779], [10.006, 2.219, 13.632], [9.368, 2.627, 7.662], [2.151, 0.778, 18.884], [7.318, 6.586, 5.507], [1.026, 5.926, 5.911], [5.529, 4.662, 6.052], [1.178, 6.119, 19.107], [3.552, 6.083, 21.455], [6.039, 0.837, 23.214], [3.552, 9.582, 21.457], [6.103, 2.348, 19.07], [6.081, 6.083, 21.257], [0.834, 6.079, 21.278], [7.811, 2.843, 18.073], [6.038, 4.334, 23.212], [3.239, 0.829, 23.275], [9.592, 9.502, 17.726], [8.478, 7.831, 23.278], [0.793, 4.33, 23.234], [6.039, 7.84, 23.207], [8.808, 2.576, 21.463], [0.567, 7.874, 14.789], [5.702, 9.621, 19.079], [5.032, 6.544, 15.624], [7.052, 8.134, 18.52], [-0.188, 2.556, 17.577], [7.885, 5.718, 18.421], [6.08, 9.59, 21.253], [2.09, 6.08, 22.858], [2.053, 7.82, 19.015], [9.211, 4.302, 17.694], [8.893, 7.552, 17.951], [9.926, 0.828, 21.758], [2.861, 0.866, 16.855], [7.331, 9.581, 22.842], [4.856, 7.847, 19.66], [0.835, 9.581, 21.277], [6.526, 3.17, 13.975], [2.373, 4.37, 19.505], [2.09, 2.579, 22.858], [10.223, 4.313, 19.534], [9.923, 4.328, 21.76], [10.002, 7.653, 19.618], [7.331, 6.081, 22.845], [2.09, 9.58, 22.858], [8.808, 9.579, 21.461], [10.296, 6.086, 17.459], [2.425, 2.79, 17.548], [6.083, 2.579, 21.255], [1.166, 2.598, 19.148], [6.461, 6.021, 14.463], [10.118, 0.924, 19.609], [7.331, 2.577, 22.844], [3.238, 7.83, 23.274], [4.67, 4.333, 21.738], [3.772, 4.214, 17.977], [6.131, 6.32, 19.181], [0.836, 2.574, 21.276], [3.554, 2.582, 21.459], [8.955, 1.026, 17.959], [10.196, 9.548, 15.68], [4.763, 10.121, 17.286], [4.669, 7.834, 21.736], [4.671, 0.832, 21.738], [1.288, 10.141, 16.68], [0.794, 7.832, 23.235], [8.477, 4.327, 23.276], [7.197, 0.508, 18.795], [9.924, 7.83, 21.76], [5.218, 4.331, 19.535], [4.84, 0.862, 19.678], [3.948, 4.585, 15.739], [0.795, 0.832, 23.235], [8.481, 0.827, 23.276], [3.512, 9.824, 15.228], [8.808, 6.08, 21.466], [3.237, 4.332, 23.273], [2.378, 5.671, 17.35], [8.308, 2.502, 14.8], [1.329, 3.531, 13.604], [5.154, 5.985, 17.494], [2.309, 8.649, 14.07], [7.419, 7.787, 14.423], [8.465, 7.55, 12.829], [1.224, 4.759, 15.16], [8.788, 7.829, 15.834], [8.353, 4.854, 11.73], [8.913, 4.385, 15.64], [0.745, 10.351, 14.042], [1.011, 9.557, 19.109], [3.801, 2.376, 11.204], [10.049, 6.031, 14.736], [4.607, 2.617, 14.581], [6.628, 4.87, 12.708], [3.105, 6.821, 15.094], [4.99, 2.624, 17.493], [9.908, 0.017, 11.926]]}, "run_times": ["melt and quench of 2 cells with the learned potential PET-MAD, 64 runs (163 atoms): 2,043 to 5,865 s each on 4 vCPUs (AMD EPYC, Intel Xeon).", "r²SCAN relaxation, 128 runs (163 atoms): 87 to 713 s each on 16 vCPUs (AMD EPYC, Intel Xeon).", "HSE06 single point, 4 runs (163 atoms): 634 to 851 s each on 16 vCPUs (AMD EPYC, Intel Xeon)."]}